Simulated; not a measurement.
{"formula": "Hf6Al2N", "space_group": "Fm-3m", "property": "phonon-limited electrical resistivity", "method": {"name": "Harmonic phonons and their coupling to the electrons by linear response in PBEsol, with spin–orbit coupling, and then the Boltzmann equation, whose result our own script scales to the converged plasma energy", "program": "dft", "known_error": "In our tests on 16 heavy metals it gave 0.6 to 1.3 times the measured resistivities, and typically 0.85 times."}, "notes": ["The mesh of phonons stands for a supercell 12 Å wide. The electrons' smearing of 0.4 eV, with which the phonons were calculated, can hide a weak charge-density wave. For the sums over the Fermi surface, the phonons and their coupling were interpolated onto a much denser mesh.", "In our tests on 19 superconductors, which were without spin–orbit coupling, λ in PBEsol missed the value inferred from experiment by a factor of 1.4 on average.", "It's in PBEsol since we don't run r²SCAN's linear response with spin–orbit coupling."], "caution": "Some of these results are doubtful; see the notes after them.", "structure": {"cell": {"a": 8.74}, "sites": [["Hf", "24e", 0.2551, 0, 0], ["Al", "8c", 0.25, 0.25, 0.25], ["N", "4a", 0, 0, 0]], "relaxed_in": "r²SCAN", "starting_structure": "a calculated one from the Alexandria database"}, "values": {"resistivity_300K_microohm_cm": 210, "resistivity_rise_300K_percent_per_K": 0.36, "resistivity_77K_microohm_cm": 38, "resistivity_of_8nm_wire_along_best_of_three_axes_300K_microohm_cm": 230, "current_weighted_mean_free_path_300K_nm": 1.4, "drude_lifetime_300K_fs": 5.2, "electronic_thermal_conductivity_by_wiedemann_franz_300K_W_per_m_K": 3.6, "plasma_energy_eV": 2.1, "root_mean_square_fermi_speed_1e6_m_per_s": 0.2, "states_of_both_spins_at_fermi_level_per_eV_per_atom": 0.83, "electron_phonon_coupling_lambda": 0.7, "transport_electron_phonon_coupling": 0.7, "phonon_energy_below_which_half_of_the_transport_coupling_lies_meV": 12, "phonon_energy_below_which_half_of_the_resistivity_at_77K_lies_meV": 12}, "ground_state": {"method": "r²SCAN", "program": "dft", "energy_above_hull_meV_per_atom": 108, "magnetic_order": "none"}, "notes_on_the_results": {"notes": ["The values aren't for the structure given, but for the one to which it relaxes again in PBEsol without spin–orbit coupling, where its volume is 2.0% smaller.", "In μΩ cm, the resistivity is 1207 times the transport coupling, λ_tr, over the square of the plasma energy in eV, times 0.96 for how fully 300 K excites the phonons, and times 1.18 for the rest: the current favours the states that scatter least, and the bands change within kT of the Fermi level. The rise with temperature and the value at 77 K are by Ziman's formula, which at 77 K lay 10 to 80% above the full Boltzmann equation in our tests.", "The mean free path is so short that a real crystal's resistivity would begin to saturate, below the value given. The wire is a square one along an edge of the cubic cell, whose walls scatter every electron diffusely. Wires in other directions may differ: in our two tests on cubic metals, they gave up to 7% more in NiAl, and about twice as much in ReO₃.", "The mean free path isn't scaled to the converged plasma energy, and its convergence with the mesh for the Fermi surface wasn't checked. With an eighth of the points on the mesh for the Fermi surface, the resistivity comes out 1% lower, and the wire's differs by 1%. The density of states on the mesh for the Fermi surface is 3% below the converged one, so λ is probably about as much too low. The figure that is given for the states at the Fermi level is the converged one, and not the mesh's. The phonons' own mesh wasn't refined."]}, "run_times": {"this_property": ["PBEsol single point, 2 runs (9 atoms): 5 s (4×4×4 k-mesh) and 12 s (8×8×8 k-mesh) on 4 vCPUs (Intel Xeon).", "PBEsol relaxation (9 atoms, 6×6×6 k-mesh, 5 steps): 7 s on 4 vCPUs (AMD EPYC).", "PBEsol+SOC DFPT electron–phonon coupling with its ground state, Boltzmann resistivity and Eliashberg equations (9 atoms, 6×6×6 k-mesh, 2×2×2 q-mesh, 14×14×14 fine k- and q-mesh): 17 min on 60 vCPUs (AMD EPYC).", "Together these used 17 vCPU-hours."]}}